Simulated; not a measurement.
{"formula": "SrZr4(PO4)6", "space_group": "R-3", "property": "electronic permittivity and Born charges", "method": {"name": "HSE06 perturbation theory, with the ions held, on the structure from r²SCAN", "program": "dft", "known_error": "In our tests of HSE06 on 19 crystals without moments, the electronic permittivity was typically 2% from the measured one, and at worst 35% too low."}, "notes": ["The indices and the reflectance, at normal incidence, hold well below the gap and above the vibrations, and the polarisability is by Clausius and Mossotti's relation. A single permittivity is a mean over directions, and the single index and the reflectance follow from the mean electronic permittivity. The principal indices are listed lowest first, and the birefringence is their spread.", "Tensors have x along a and y in the plane of a and b, and a Born tensor is that of the atom at its site's listed position, with a row for each direction of the field. An element's sites are numbered in the structure's order.", "The structure's stability wasn't tested in HSE06.", "The remaining notes are on the crystal's structure and ground state.", "The gap in r²SCAN is typically 20 to 30% too narrow, by our tests."], "values": {"electronic_permittivity": 2.74, "refractive_index": 1.66, "principal_refractive_indices": [1.653, 1.653, 1.664], "birefringence": 0.011, "reflectance_below_the_gap": 0.061, "electronic_polarisability_Å3_per_formula_unit": 45.4, "electronic_permittivity_tensor": [[2.73, 0, 0], [0, 2.73, 0], [0, 0, 2.77]], "born_charges_e": [{"site": "Sr", "mean": 2.58, "tensor": [[2.34, -0.06, 0], [0.06, 2.34, 0], [0, 0, 3.07]]}, {"site": "Zr1", "mean": 5.49, "tensor": [[5.21, -0.15, 0], [0.15, 5.21, 0], [0, 0, 6.04]]}, {"site": "Zr2", "mean": 5.46, "tensor": [[5.64, -0.45, 0], [0.45, 5.64, 0], [0, 0, 5.11]]}, {"site": "P", "mean": 4.22, "tensor": [[4.26, 0.09, 0.48], [-0.53, 4.36, -0.13], [0.71, 0.42, 4.05]]}, {"site": "O1", "mean": -2.14, "tensor": [[-2.07, 1.1, -0.39], [1.1, -2.41, 0.63], [-0.48, 0.77, -1.95]]}, {"site": "O2", "mean": -2.08, "tensor": [[-1.39, 0.65, -0.75], [0.69, -2.32, 1.3], [-0.75, 1.18, -2.52]]}, {"site": "O3", "mean": -2.12, "tensor": [[-1.49, 0.85, 0.39], [0.98, -3.31, -1.06], [0.56, -1.14, -1.55]]}, {"site": "O4", "mean": -1.97, "tensor": [[-1.48, 0.49, 0.59], [0.52, -2.17, -0.97], [0.54, -0.99, -2.25]]}]}, "structure": {"cell": {"a": 8.738, "c": 23.458}, "sites": [["Sr", "3a", 0, 0, 0], ["Zr", "6c", 0, 0, 0.1496], ["Zr", "6c", 0, 0, 0.3559], ["P", "18f", 0.0083, 0.2907, 0.7476], ["O", "18f", 0.0025, 0.1822, 0.0881], ["O", "18f", 0.0035, 0.8086, 0.1972], ["O", "18f", 0.0568, 0.2201, 0.4029], ["O", "18f", 0.0652, 0.2187, 0.6975]], "relaxed_in": "r²SCAN", "starting_structure": "a calculated one from the Materials Project"}, "ground_state": {"method": "r²SCAN", "program": "dft", "energy_above_hull_meV_per_atom": 0, "magnetic_order": "none"}, "run_times": {"this_property": ["HSE06 single point (35 atoms, 9 k-points): 17 s on 16 vCPUs (AMD EPYC).", "HSE06 DFPT permittivity and Born charges with their ground state (35 atoms, 9 k-points): 6.2 min on 32 vCPUs (AMD EPYC).", "Together these used 3.4 vCPU-hours."]}}